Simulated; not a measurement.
{"formula": "Zn4TeSe3", "space_group": "P-43m", "property": "surface energy and band edges", "of": {"face": "(3 3 1)", "terminations": ["3 Zn, with Zn at 0.11 Å beneath it as cut", "TeSe3, with Zn at 0.25 Å beneath it as cut"]}, "method": {"name": "r²SCAN+rVV10 on a slab", "program": "dft"}, "notes": ["The cut breaks 6.2 Zn–Se (2.46 Å) and 2.1 Zn–Te (2.58 Å) bonds per nm², for the two new faces together.", "The slab's two sides differ, so its energy and stress are their means, and any pair of numbers is in the order of the terminations.", "The slab is bare and stoichiometric. A learned potential (PET-OMat) chose its cut.", "The values leave out spin–orbit coupling.", "The remaining notes are on the crystal's structure and ground state.", "The gap in r²SCAN+rVV10 is typically 20 to 30% too narrow, by our tests.", "With spin–orbit coupling a gap in r²SCAN+rVV10 is usually too narrow, so it needn't be nearer the real one than the gap without."], "caution": "Some of these results are doubtful; see the notes after them.", "structure": {"cell": {"a": 5.754}, "sites": [["Zn", "4e", 0.2591, 0.2591, 0.2591], ["Te", "1a", 0, 0, 0], ["Se", "3c", 0, 0.5, 0.5]], "relaxed_in": "r²SCAN+rVV10", "starting_structure": "an ordered model of a disordered alloy, made by putting other elements into a structure from the Materials Project or the Crystallography Open Database and relaxing it with the learned potential PET-OMat", "slab": {"atoms": 96, "thickness_A": 15.8, "surface_cell": {"a": 8.14, "b": 18.2, "gamma": 77.1}}}, "values": {"mean_surface_energy_J_per_m2": null, "ionisation_energy_eV": null, "electron_affinity_eV": null}, "ground_state": {"method": "r²SCAN+rVV10", "program": "dft", "energy_above_hull_meV_per_atom": 20, "magnetic_order": "none"}, "notes_on_the_results": {"notes": ["As cut, the slab seems to have an electric field inside, from a polar cut or from charge that passes between its sides, and it wasn't relaxed. Another termination of this face needn't have one. Such a field tilts a slab's levels, and makes its energy depend on its thickness. So its figures are unreliable, and none is given as a value."], "on_the_method": {"known_error": "None applies, since it gives no value."}}, "run_times": {"this_property": ["The learned potential PET-OMat, first guess at the structure, which DFT may not use (8 atoms): 8 s on 4 vCPUs (Intel Xeon).", "The learned potential PET-OMat, screening and relaxations of candidate slabs, 4 runs (at most 128 atoms): from 70 s (1 face) to 2.9 min (9 faces) on 16 vCPUs, summing to 7.7 min.", "r²SCAN+rVV10 single point, 20 runs: from 10 s (8 atoms, 171 k-points) to 8.4 min (128 atoms, 21 k-points, cell with vacuum) on 16 vCPUs (AMD EPYC), summing to 49 min.", "r²SCAN+rVV10 single point, 6 runs: from 9 s (8 atoms, 72 k-points) to 1.7 min (8 atoms, 1,176 k-points) on 4 vCPUs (AMD EPYC), summing to 3.4 min.", "r²SCAN+rVV10 relaxation in a fixed cell, 4 runs (cell with vacuum, 4 steps): from 19 s (24 atoms, 9 k-points) to 29 s (24 atoms, 6 k-points) on 16 vCPUs, summing to 92 s.", "r²SCAN+rVV10 single point with band energies, 2 runs (cell with vacuum): 45 s (32 atoms, 16 k-points, bands at 24 k-points) and 61 s (40 atoms, 12 k-points, bands at 22 k-points) on 16 vCPUs (AMD EPYC).", "r²SCAN+rVV10 single point with band energies (8 atoms, 54 k-points, bands at 1 k-point): 8 s on 4 vCPUs (AMD EPYC).", "HSE06 single point (8 atoms, 54 k-points): 13 s on 16 vCPUs (AMD EPYC).", "HSE06 single point, 2 runs (24 atoms, cell with vacuum): 5.7 min (6 k-points) and 7.1 min (9 k-points) on 16 vCPUs (AMD EPYC).", "Together these used 20 vCPU-hours.", "These runs were for 7 cuts of its faces together."]}}